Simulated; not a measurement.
{"formula": "Li2Ni2PtO6", "space_group": "C2/m", "property": "relaxed structure and formation energy", "method": {"name": "r²SCAN+U (U = 2.4 eV on Ni)", "program": "dft", "known_error": "On oxides and halides with a U in our tests, it missed measured formation enthalpies by 0.03 eV per atom and volumes by 1% on average. Its competing phases and elements may have used any of our builds. Put on one zero, their energies agreed within 0.13 meV per atom in nine of ten, but about one magnetic run in fifty ended in another state."}, "notes": ["A learned potential took the relaxation's first steps, and DFT finished it. No distortion of lower symmetry was looked for, except any that an order of spins or orbitals brings, so the crystal may be unstable against one.", "The values with spin–orbit coupling rest on a further run, with no atom moved and the spins started along c. All the others leave it out.", "The hull is built from a list of measured and predicted phases of these elements, in the same method. Most of those were relaxed by a learned potential and then loosely by DFT, which in a few left the potential's cell as it was.", "The energies of the metals with a U, and of O₂, F₂ and Cl₂, each have a shift that is fitted to measured formation enthalpies.", "A label such as O1 counts that element's sites, in the structure's order.", "The formation energy is relative to bcc Li, Ni's fitted energy, fcc Pt and O₂'s fitted energy.", "Our list of phases has no other structure of this formula, so none was compared.", "Its gap is called direct or indirect in the zone of the magnetic cell, which is twice as large as the crystal's primitive cell and folds its bands.", "In our tests on oxides, the gap in r²SCAN with a U missed measured ones by 0.5 eV on average, and was about as often too wide as too narrow.", "r²SCAN+U can choose the wrong magnetic order, or give one to a crystal that really has none."], "caution": "Some of these results are doubtful; see the notes after them.", "structure": {"cell": {"a": 5.216, "b": 8.655, "c": 5.115, "beta": 110.13}, "sites": [["Li", "4g", 0, 0.1885, 0], ["Ni", "4h", 0, 0.3366, 0.5], ["Pt", "2c", 0, 0, 0.5], ["O", "4i", 0.267, 0, 0.2979], ["O", "8j", 0.2169, 0.179, 0.7204]], "relaxed_in": "r²SCAN+U (U = 2.4 eV on Ni)", "before_relaxation": {"source": "a calculated one from the Alexandria database", "space_group": "C2/m", "cell": {"a": 5.272, "b": 8.854, "c": 5.156, "beta": 110.79}, "sites": [["Li", "4g", 0, 0.1782, 0], ["Ni", "4h", 0, 0.3358, 0.5], ["Pt", "2c", 0, 0, 0.5], ["O", "4i", 0.2531, 0, 0.2881], ["O", "8j", 0.2273, 0.1726, 0.7217]]}}, "values": {"formation_energy_eV_per_atom": -1.288, "energy_above_hull_meV_per_atom": 47, "band_gap_eV": 0.3, "gap_is_direct": false, "least_direct_gap_eV": 0.43, "density_g_per_cm3": 6.47, "volume_Å3_per_atom": 9.85, "magnetic_order": "antiferromagnetic", "kind_of_order_is_decided_in_this_method": true, "net_moment_μB_per_formula_unit": 0.0, "formation_energy_with_spin_orbit_eV_per_atom": -1.296, "band_gap_with_spin_orbit_eV": 0.29, "dimensions_of_bonding": 3, "is_polar": false, "nearest_neighbours_Å": {"Ni–O": 1.88, "Pt–O": 2.0, "Li–O": 2.02}, "neighbours": {"Li": "6 O (2 at 2.02, 2 at 2.11 and 2 at 2.34 Å) [LiO₆ octahedron, uneven bonds, angles 79 to 111°]", "Ni": "6 O (2 at 1.88, 2 at 1.92 and 2 at 2.15 Å) [NiO₆ octahedron, uneven bonds, angles 84 to 101°]", "Pt": "6 O (2 at 2.00 and 4 at 2.02 Å) [PtO₆ octahedron, angles 80 to 100°]", "O1": "2 Ni at 1.92 Å, 1 Pt at 2.00 Å and 2 Li at 2.34 Å", "O2": "2 Ni at 1.88 and 2.15 Å, 1 Pt at 2.02 Å and 2 Li at 2.02 and 2.11 Å"}, "shortest_distances_of_other_pairs_Å": {"Li–Li": 2.82, "Ni–Ni": 2.83, "Li–Ni": 2.86, "Ni–Pt": 2.91, "Li–Pt": 3.03}, "lowest_mixture_of_other_formulas": [{"formula": "LiNiPtO4", "space_group": "Imma", "share_of_atoms": 0.636, "formation_energy_eV_per_atom": -1.234, "structure_is_from": "Alexandria"}, {"formula": "Li2NiO3", "space_group": "C2/m", "share_of_atoms": 0.273, "formation_energy_eV_per_atom": -1.604, "structure_is_from": "the Materials Project"}, {"formula": "NiO", "space_group": "Fm-3m", "share_of_atoms": 0.091, "formation_energy_eV_per_atom": -1.234, "structure_is_from": "the Materials Project"}], "energy_above_that_mixture_meV_per_atom": 47}, "notes_on_the_results": {"notes": ["Through its 6 O, Li shares edges with 3 Li, 4 Ni and 2 Pt, and corners with 4 Ni and 2 Pt. Through its 6 O, Ni shares edges with 4 Li, 3 Ni and 3 Pt, and corners with 4 Li. Through its 6 O, Pt shares edges with 4 Li and 6 Ni, and corners with 4 Li.", "In rougher runs, whose k-points may differ, another magnetic order lies only 0.8 meV per Ni above the one that is given, and has a gap in r²SCAN+U that is about 0.5 eV wider.", "Occupations of the d shells' natural orbitals, out of 1 for each spin, with U = 2.4 eV on Ni: Ni, majority 1.00 × 3, 0.99, 0.62 and minority 1.00 × 3, 0.35, 0.23.", "The electrons with a U may settle in several states, and this is the lowest that a search found in this cell.", "Spin–orbit coupling changes the gap by at most a third, and on average narrows the direct gaps by under a third of the least one, so the bands are taken not to be inverted by it."]}, "run_times": {"relaxation_and_ground_state": ["The learned potential PET-OMat, first guess at the structure, which DFT may not use (11 atoms): 11 s on 4 vCPUs (AMD EPYC).", "r²SCAN+U single point, 7 runs: from 13 s to 21 s (both of those: 11 atoms, 84 k-points, spin-polarised) on 4 vCPUs (Intel Xeon), summing to 2.1 min.", "r²SCAN+U single point, 18 runs (spin-polarised): from 6 s (11 atoms, 256 k-points, light settings) to 37 s (22 atoms, 384 k-points) on 16 vCPUs, summing to 5.1 min.", "r²SCAN+U search for the lowest filling of the orbitals, 3 runs (spin-polarised, light settings): from 18 s (22 atoms, 12 k-points) to 26 s (11 atoms, 3×3×3 k-mesh) on 4 vCPUs (Intel Xeon), summing to 66 s.", "r²SCAN+U relaxation (11 atoms, 392 k-points, spin-polarised, 8 steps): 40 s on 16 vCPUs (Intel Xeon).", "r²SCAN+U single point with band energies, 4 runs (22 atoms, spin-polarised): from 7 s (48 k-points, bands at 13 k-points) to 1.9 min (384 k-points, bands at 201 k-points) on 16 vCPUs, summing to 3.7 min.", "r²SCAN+U+SOC single point with band energies, 2 runs (22 atoms, 48 k-points): 56 s (with a search for the band edges over many further k-points) and 65 s (bands at 13 k-points) on 16 vCPUs (Intel Xeon).", "Together these used 3.3 vCPU-hours."]}}